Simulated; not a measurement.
{"formula": "GdCuOTe", "space_group": "P4/nmm", "property": "relaxed structure and formation energy", "method": {"name": "r²SCAN", "program": "dft", "known_error": "On compounds other than oxides and halides in our tests, it missed measured formation enthalpies by 0.06 eV per atom and volumes by 1.6% on average. Its competing phases and elements may have used any of our builds. Put on one zero, their energies agreed within 0.13 meV per atom in nine of ten, but about one magnetic run in fifty ended in another state."}, "notes": ["A learned potential took the relaxation's first steps, and DFT finished it. No distortion of lower symmetry was looked for, except any that an order of spins or orbitals brings, so the crystal may be unstable against one.", "The values with spin–orbit coupling rest on a further run, with no atom moved and the spins started along c. All the others leave it out.", "The hull is built from a list of measured and predicted phases of these elements, in the same method. Most of those were relaxed by a learned potential and then loosely by DFT, which in a few left the potential's cell as it was.", "In our tests the cohesive energies of 22 transition metals missed by 0.4 eV per atom on average, and a compound carries its elements' errors in proportion.", "Our list of phases has no other structure of this formula, so none was compared.", "The gap in r²SCAN is typically 20 to 30% too narrow, by our tests.", "With spin–orbit coupling a gap in r²SCAN is usually too narrow, so it needn't be nearer the real one than the gap without.", "r²SCAN can choose the wrong magnetic order, or give one to a crystal that really has none."], "values": {"formation_energy_eV_per_atom": -1.987, "energy_above_hull_meV_per_atom": 33, "cohesive_energy_eV_per_atom": 5.24, "band_gap_eV": 1.52, "gap_is_direct": false, "least_direct_gap_eV": 1.58, "density_g_per_cm3": 7.98, "volume_Å3_per_atom": 18.96, "magnetic_order": "antiferromagnetic", "kind_of_order_is_decided_in_this_method": true, "net_moment_μB_per_formula_unit": 0.0, "formation_energy_with_spin_orbit_eV_per_atom": -1.981, "band_gap_with_spin_orbit_eV": 1.3, "dimensions_of_bonding": 3, "is_polar": false, "nearest_neighbours_Å": {"Gd–O": 2.3, "Cu–Te": 2.65}, "neighbours": {"Gd": "4 O at 2.30 Å and 4 Te at 3.40 Å [GdO₄Te₄ square antiprism; 1 more Te at 4.08 Å]", "Cu": "4 Te at 2.65 Å and 4 Cu at 2.84 Å [CuTe₄ tetrahedron, angles 99 to 115°]", "O": "4 Gd at 2.30 Å", "Te": "4 Cu at 2.65 Å and 4 Gd at 3.40 Å"}, "shortest_distances_of_other_pairs_Å": {"Gd–Gd": 3.61}, "lowest_mixture_of_other_formulas": [{"formula": "Gd2O2Te", "space_group": "I4/mmm", "share_of_atoms": 0.625, "formation_energy_eV_per_atom": -3.189, "structure_is_from": "the Materials Project"}, {"formula": "Cu7Te4", "space_group": "P-3m1", "share_of_atoms": 0.344, "formation_energy_eV_per_atom": -0.081, "structure_is_from": "OQMD"}, {"formula": "Cu", "share_of_atoms": 0.031}], "energy_above_that_mixture_meV_per_atom": 33}, "structure": {"origin_choice": 2, "cell": {"a": 4.021, "c": 9.378}, "sites": [["Gd", "2c", 0.25, 0.25, 0.3818], ["Cu", "2a", 0.75, 0.25, 0], ["O", "2b", 0.75, 0.25, 0.5], ["Te", "2c", 0.25, 0.25, 0.8167]], "relaxed_in": "r²SCAN", "before_relaxation": {"source": "a calculated one from the Open Quantum Materials Database", "space_group": "P4/nmm", "origin_choice": 2, "cell": {"a": 4.017, "c": 9.349}, "sites": [["Gd", "2c", 0.25, 0.25, 0.3823], ["Cu", "2a", 0.75, 0.25, 0], ["O", "2b", 0.75, 0.25, 0.5], ["Te", "2c", 0.25, 0.25, 0.8145]]}}, "notes_on_the_results": {"notes": ["Through its 4 O and 4 Te, Gd shares faces with 4 Gd, edges with 4 Gd and 4 Cu, and corners with 4 Gd and 8 Cu. Through its 4 Te, Cu shares edges with 4 Gd and 4 Cu, and corners with 8 Gd and 4 Cu (Cu–Te–Cu 99°).", "The formation energy is relative to ferromagnetic hcp Gd, fcc Cu, O₂ molecules and trigonal Te.", "The band gap is indirect, from Γ to a point near k = (0.5, 0.38, 0). The least direct gap lies at Γ. Here k is in the reciprocal axes of the conventional cell."]}, "run_times": {"relaxation_and_ground_state": ["The learned potential PET-OMat, first guess at the structure, which DFT may not use (8 atoms): 9 s on 4 vCPUs (AMD EPYC).", "r²SCAN single point, 10 runs (spin-polarised): from 11 s (8 atoms, 64 k-points, light settings) to 38 s (32 atoms, 16 k-points, light settings) on 4 vCPUs, summing to 3.2 min.", "r²SCAN relaxation (8 atoms, 64 k-points, spin-polarised, 6 steps): 13 s on 4 vCPUs (AMD EPYC).", "r²SCAN single point with band energies, 7 runs (8 atoms, spin-polarised): from 15 s (75 k-points, bands at 11 k-points) to 59 s (256 k-points, bands at 56 k-points) on 4 vCPUs (Intel Xeon), summing to 3.6 min.", "r²SCAN+SOC single point with band energies (8 atoms, 75 k-points, bands at 11 k-points): 29 s on 4 vCPUs (Intel Xeon).", "r²SCAN+SOC single point with band energies (8 atoms, 75 k-points, with a search for the band edges over many further k-points): 18 s on 16 vCPUs (Intel Xeon).", "Together these used 35 vCPU-minutes."]}}